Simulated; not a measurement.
{"molecule": "Sc(OH)", "what": "The cross section and rate for the ionisation of hydroxoscandium by electrons, with its polarisability, in the gas", "formula": "HOSc", "ligands": {"OH": "hydroxo"}, "about": "Each species is calculated as one molecule in vacuum, in its lowest form found. Molecules are chosen to fill series, and some have never been made.", "series": ["The ions of M(OH), in the gas", "The ions of ScX, in the gas", "The ions of Sc(OH)ₙ, in the gas"], "method": {"structure": "The lowest form found of the neutral, a singlet, from starts that the learned potential OrbMol-v2 proposed. It was relaxed in ωB97X-D3(BJ), in PySCF.", "cross_section": "The binary-encounter-Bethe (BEB) model of Kim and Rudd (Phys. Rev. A 50, 3954), a formula with no fitted constant, on the binding and kinetic energies of Hartree–Fock orbitals from PySCF 2.15.1. Those are in def2-TZVP. The level with the largest share (97%) of the orbital that ωB97X-D3(BJ)'s ion lacks is moved to ωB97M-V's vertical ionisation energy, as is any that lies above that, and the others keep Hartree–Fock's energies, which are often too deep. The rates depend strongly on those levels, so they're rougher than the peak. It's the total over all the ions that a collision gives, but leaves out excitation followed by autoionisation. Orbitals of like energies are listed together. Atoms beyond Ne have that basis uncontracted, and SBKJC core potentials, after Huo and Kim (Chem. Phys. Lett. 319, 576). Ionisation from those cores is left out.", "on_G₀W₀'s_levels": "The same sum, on ωB97X-D3(BJ)'s orbitals in that basis, with their binding energies from PySCF's G₀W₀ (density-fitted, by analytic continuation), and with no level moved. Each estimates a band of the photoelectron spectrum, without spin–orbit coupling, though beyond about 20 eV a real band often breaks up into satellites. Levels that DFT puts deeper than 40 eV only keep DFT's energies, and are marked so. A level's make-up is Löwdin's, in the free atoms' orbitals. Each spin has levels of its own, which only roughly stand for the ion's multiplets.", "dipole_and_polarisability": "ωB97M-V without its VV10 term, in PySCF, with all electrons in x2c-TZVPPall and diffuse functions. The polarisability is the electronic part alone, from the dipole in small static fields."}, "checks_against_measurements": ["On 1 measured peak cross section of a transition metal's compound, BEB on Hartree–Fock's levels is off by 0.30 Å² (2.0%), but that is too few to judge. BEB on G₀W₀'s levels is off by 9.7%.", "The rates, and the cross sections away from the peak, aren't checked.", "On 23 measured first photoelectron bands of transition metals' compounds (mostly closed shells), G₀W₀ is off by a mean of 0.25 eV (2.6%) and at most 0.7 eV, which passes the limit of 5% that was set beforehand. Their deeper levels aren't checked.", "On 16 measured polarisabilities (of hydrides, halides, three metallocenes and OsO4), ωB97M-V is off by a mean of 0.31 Å³ (3.6%), which passes the limit of 6% that was set beforehand, as do its trends. It had no case like this one, so this counts as unchecked."], "doubts": ["Some of these results are doubtful; see the notes after them."], "vertical_ionisation_energy_eV": {"ωB97M-V": 6.15, "PBE0-D3(BJ)": 6.08, "r²SCAN-D4": 6.03, "B2GP-PLYP-D3(BJ)": 6.28, "CCSD(T)": 6.54}, "Hartree–Fock_orbitals_[binding_eV,kinetic_eV,electrons]": [[6.1, 15.3, 2, "moved to the ionisation energy"], [13.6, 56.8, 4], [18.3, 57.4, 2], [34.7, 75.5, 2], [45.3, 57.3, 6], [73.1, 32.7, 2], [558.9, 794.4, 2]], "BEB_cross_section_Å²": {"8 eV": 1.23, "10 eV": 2.36, "12 eV": 3.21, "15 eV": 4.2, "20 eV": 5.45, "30 eV": 6.7, "50 eV": 7.2, "70 eV": 7.06, "100 eV": 6.57, "200 eV": 5.03, "500 eV": 2.93, "1000 eV": 1.77}, "its_peak": {"eV": 52, "Å²": 7.2}, "BEB_rate_coefficient_for_Maxwellian_electrons_m³_per_s": {"kT = 2 eV": {"value": 2.6e-15, "with_the_methods'_highest_and_lowest_ionisation_energies": [1.9e-15, 2.9e-15]}, "kT = 3 eV": {"value": 9.5e-15, "with_the_methods'_highest_and_lowest_ionisation_energies": [7.6e-15, 1e-14]}, "kT = 5 eV": {"value": 3.1e-14, "with_the_methods'_highest_and_lowest_ionisation_energies": [2.6e-14, 3.2e-14]}, "kT = 10 eV": {"value": 8.8e-14, "with_the_methods'_highest_and_lowest_ionisation_energies": [7.9e-14, 9.2e-14]}}, "on_G₀W₀'s_levels": {"G₀W₀_levels_[binding_eV,kinetic_eV,electrons,make-up]": [[6.2, 23.3, 2, "75% Sc 4s"], [11.9, 58.4, 4, "90% O 2p"], [16.5, 60.2, 2, "70% O 2p"], [29.8, 76.0, 2, "73% O 2s"], [39.5, 56.6, 6, "98% Sc 3p"], [62.2, 32.3, 2, "99% Sc 3s", "DFT's"], [522.5, 793.8, 2, "100% O 1s", "DFT's"]], "BEB_cross_section_Å²": {"8 eV": 0.945, "10 eV": 1.86, "12 eV": 2.57, "15 eV": 3.69, "20 eV": 5.04, "30 eV": 6.47, "50 eV": 7.32, "70 eV": 7.36, "100 eV": 6.98, "200 eV": 5.45, "500 eV": 3.2, "1000 eV": 1.95}, "its_peak": {"eV": 60, "Å²": 7.4}, "BEB_rate_coefficient_for_Maxwellian_electrons_m³_per_s": {"kT = 2 eV": 2.1e-15, "kT = 3 eV": 7.9e-15, "kT = 5 eV": 2.7e-14, "kT = 10 eV": 8.2e-14}, "agreement": "Its first level, at 6.17 eV, is within 1% of ωB97M-V's vertical ionisation energy. Its peak is 3% above that on Hartree–Fock's levels, and its rate at kT = 3 eV is 17% below theirs."}, "in_ωB97M-V": {"dipole_moment_D": 0.09, "mean_polarisability_Å³": 15.8}, "atoms_in_ωB97X-D3(BJ)_Å": "Sc 0.000 0.000 0.000; O -0.245 1.226 -1.316; H -0.365 1.874 -2.005", "notes_on_the_results": {"doubts": ["ωB97M-V is 0.39 eV from CCSD(T) for the vertical ionisation energy, so the main value is unsure.", "In ωB97M-V, Sc(OH) is a mixture of spins (⟨S²⟩ is 0.17, against 0.00 for a pure singlet), and no energy is corrected for that.", "The lowest state of Sc(OH)⁺ at the neutral's structure differs from the neutral's by more than one electron's orbital, so a spectrum's first strong band may be another's."]}, "run_times": ["ωB97X-D3(BJ) relaxations of a neutral species, with its vibrations, and its single points in four functionals and with spin–orbit coupling, and its ions at that structure, its Hartree–Fock orbitals and its dipole in small fields, in PySCF (3 atoms): 256 s on 4 vCPUs (AMD EPYC).", "ωB97X-D3(BJ) single points of a neutral and its cation, with the neutral's Hartree–Fock orbitals and G0W0 levels, in PySCF (3 atoms): 28 s on 4 vCPUs (AMD EPYC)."]}